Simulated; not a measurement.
{"formula": "CrAl3", "space_group": "Pm-3m", "property": "orbital make-up of the electronic states", "method": {"name": "r²SCAN, with Löwdin's projections of the states", "program": "our DFT code", "known_error": "In our tests on 61 crystals, our DFT code and VASP agreed within 0.05 eV on a centre and 1 point on a share nine times in ten, but another choice of orbitals often changes a share by 10 to 60% of itself, and typically moves a centre by 0.1 eV, or by 0.3 for an early metal's d and 0.7 for a metal's p."}, "notes": ["Our DFT code projects the states on free atoms' orbitals, made orthogonal by Löwdin's method, and our own script averages over energy, so counts and shares are approximate.", "A shell's centre is the mean energy of the middle 80% of its filled states, over all its element's atoms, and its marks are the means around their 10% and 90% points. Its count includes its share of the bonds, so a formally empty shell has one too.", "Energies are from the Fermi level, and states are counted down to −17 eV. A shell may have gaps between its marks, so its centre is a mean and needn't be a level. Weight in a distant band can pull a mark far out, and the centre too.", "Densities of states are of both spins, and are converged to about 5%, except beside narrow peaks and in dips. Those at the Fermi level are averaged over about 0.1 eV, so beside a steep edge they take in its tail.", "The rest of the states lies in shells that aren't named, such as most elements' outer s, or in no orbital, as between the atoms. Most metals' empty p shells aren't projected on, so their neighbours' counts and shares take in part of that weight.", "The remaining notes are on the crystal's structure and ground state.", "r²SCAN puts the magnetic metals Cr, Fe and Co too low in energy beside many of their compounds, so one that has been made can seem unstable, most of all where that element is among its competing phases.", "r²SCAN can give a metal moments that are too large, or that the real one lacks, and can choose the wrong order."], "caution": "The crystal's structure or ground state is in some doubt; see the notes after the results.", "structure": {"cell": {"a": 3.895}, "sites": [["Cr", "1a", 0, 0, 0], ["Al", "3c", 0, 0.5, 0.5]], "relaxed_in": "r²SCAN", "starting_structure": "a calculated one from the Open Quantum Materials Database"}, "values": {"filled_shells": {"Cr 3d": {"electrons_per_atom": 5.3, "centre_eV": -2.17, "lower_mark_eV": -4.4, "upper_mark_eV": -0.8}, "Al 3p": {"electrons_per_atom": 2.2, "centre_eV": -4.33, "lower_mark_eV": -8.6, "upper_mark_eV": -1.1}}, "states_at_the_fermi_level_per_eV_per_atom": 0.31, "mean_states_per_eV_per_atom_in_ranges_from_the_fermi_level": {"−1.5 to 0 eV": 0.48, "−0.3 to 0 eV": 0.32, "0 to 0.3 eV": 0.3, "0 to 1.5 eV": 0.47}, "shares_at_the_fermi_level_percent": {"Cr 3d": 39, "Al 3p": 38, "the rest": 23}, "states_at_the_fermi_level_per_eV_per_atom_of_its_element": {"Cr 3d": 0.49, "Al 3p": 0.16}}, "ground_state": {"method": "r²SCAN", "program": "our DFT code", "energy_above_hull_meV_per_atom": 35, "magnetic_order": "ferromagnetic"}, "notes_on_the_results": {"notes": ["Within 1.5 eV of the Fermi level the density of states, per eV and atom and averaged over about 0.1 eV, is highest (1.30) at the lower end of that range. Within 1.5 eV of the Fermi level it is lowest (0.26) at +0.30 eV.", "The remaining notes are on the crystal's structure and ground state.", "The crystal lies 35 meV per atom above another structure of this formula, one from the Materials Project in space group I4/mmm."]}, "run_times": {"this_property": ["Our DFT code, r²SCAN single point with density of states (4 atoms, 9×9×9 k-mesh, 17×17×17 k-mesh for the density of states, spin-polarised): 13 s on 4 vCPUs (Intel Xeon)."]}}